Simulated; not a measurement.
{"formula": "AcGaRuO6", "space_group": "P-31c", "property": "refractive index and optical absorption", "method": {"name": "r²SCAN by independent particles, moved to HSE06's gap, without excitons, local fields, phonons or spin–orbit coupling", "program": "dft", "known_error": "We have no test on magnets, and in our tests on 54 other crystals with direct gaps over 1.2 eV, it missed the refractive index measured below the gap by 3% on average."}, "notes": ["Spin–orbit coupling, which is left out, may change the gap and this spectrum.", "The onsets share the error of HSE06's gap. In our one test on a magnet of a 4d or 5d metal HSE06's gap was about 2 eV wider than the measured one, and in 44 magnetic insulators of 3d metals it missed by 0.7 eV on average.", "The remaining notes are on the crystal's structure and ground state.", "The magnetic orders were compared without spin–orbit coupling, which is strong on Ru, and can change which is lowest.", "r²SCAN can choose the wrong magnetic order, or give one to a crystal that really has none."], "caution": "Some of these results are doubtful; see the notes after them.", "values": {"refractive_index_at_long_wavelengths": 2.5, "electronic_permittivity": 6.24, "refractive_index_at_589_nm": 2.53, "refractive_index_at_589_nm_by_polarisation": {"across c": 2.56, "along c": 2.47}, "birefringence_at_long_wavelengths": 0.214, "birefringence_at_589_nm": 0.345, "abbe_number": null, "onset_of_direct_absorption_at_1_per_μm_eV": 1.58, "onset_above_band_gap_eV": 0.07, "onset_of_direct_absorption_at_10_per_μm_eV": 1.73, "direct_absorption_at_589_nm_per_μm": 2.8, "efficiency_of_an_ideal_solar_cell_0.5_μm_thick_by_direct_absorption_percent": 27.7}, "structure": {"cell": {"a": 5.165, "c": 10.64}, "sites": [["Ga", "2c", "1/3", "2/3", 0.25], ["Ac", "2b", 0, 0, 0], ["Ru", "2d", "2/3", "1/3", 0.25], ["O", "12i", 0.0085, 0.3903, 0.6471]], "relaxed_in": "r²SCAN", "starting_structure": "a calculated one from the Alexandria database"}, "ground_state": {"method": "r²SCAN", "program": "dft", "energy_above_hull_meV_per_atom": 42, "magnetic_order": "antiferromagnetic"}, "notes_on_the_results": {"notes": ["Every transition is moved up by 1.21 eV, which makes the least direct gap 1.55 eV, as in HSE06. The band gap in HSE06 is 1.52 eV, and without phonons nothing is absorbed between the two.", "The transition across r²SCAN's least direct gap is forbidden or nearly so: its Kane energy 2|p|²/m is under 0.01 eV. No transition at that point up to 3.0 eV higher has a mean Kane energy of 1 eV.", "The polarisations' onsets lie close together: their spread, from where one reaches 1 per μm to where all do, is 0.08 eV.", "Up to 9 eV, the mean ε₂, smoothed by 0.1 eV, has 6 peaks, of which the lowest in energy and the most prominent are 2.8 at 1.8 eV, 4.6 at 2.7 eV, 6.0 at 3.5 eV and 5.0 at 7.4 eV.", "Light of 589 nm lies above the direct gap, so the index there is the real part of a complex one, which we haven't tested and which can change fast with the wavelength. The mean index rises by 0.2951 from 656 to 486 nm, for an Abbe number of 5.2, which doesn't count, since the crystal absorbs at or near those wavelengths.", "Sunlight (AM1.5G) offers 28.5 mA/cm² above the band gap of 1.52 eV, of which a film 500 nm thick on a mirror, with no reflection at its front, absorbs 24.8. With only the radiative loss of a perfect absorber with that gap, a film's efficiency would be 27.7%. That is as uncertain as the absorption near the edge.", "The shift exceeds the gap that it corrects, so the strength of the absorption near the edge is uncertain. Where that absorption is strong, the index is uncertain too, even at long wavelengths. In a magnet one shift for all transitions is crude, and those within an ion's own shell, which colour many such crystals, are missing. Its magnetic order, with its orbitals, has less symmetry than the given structure, and so adds to any difference between polarisations. Domains, or warmth, would average that part out.", "The order of its spins splits polarisations that the given structure makes alike, so the spread of the onsets is unsure, and the birefringence may owe something to that order.", "HSE06 can hold up moments and open a false gap in a compound of a 4d or 5d metal that is really a metal, as many ruthenates and molybdates are.", "The remaining notes are on the crystal's structure and ground state.", "In its magnetic order, a distortion strains the crystal by up to 2.4% and shifts atoms by up to 0.08 Å, which is averaged out in the structure that is given.", "The ground state's band edges weren't searched for again with spin–orbit coupling, so its gap with that may be too wide.", "Without a U, the gap in r²SCAN of a compound with moments on an open d shell can be several times too narrow."]}, "run_times": {"this_property": ["HSE06 single point with band energies (36 atoms, 8 k-points, bands at 3 k-points, spin-polarised): 74 s on 32 vCPUs (Intel Xeon).", "r²SCAN single point with independent-particle optics, 2 runs (36 atoms, 90 k-points, spin-polarised): 56 s (1 k-point for the optics, 110 empty bands) and 57 min (174 empty bands, k·p interpolation between the k-points) on 16 vCPUs.", "Together these used 16 vCPU-hours."]}}